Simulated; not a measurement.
{"formula": "Cr3Al", "space_group": "Pm-3n", "property": "surface energy and work function", "of": {"face": "(1 1 0)", "terminations": ["half a plane of Al, with 2 Cr at 0.90 Å beneath it as cut", "half a plane of Al, with 2 Cr at 0.90 Å beneath it as cut"]}, "method": {"name": "r²SCAN on a slab", "program": "dft", "known_error": "In our r²SCAN tests on four faces of Fe and Ni, work functions were 0.25 to 1.0 eV too low, and Fe's mean surface energy matched measurement; other magnets' are untested."}, "notes": ["The slab was started in the crystal's magnetic order, and no other was tried at the face.", "The surface stress is rough: in our test on one face of a metal, it went from 0.8 to 1.9 N/m with the mesh and the thickness.", "The moments are sizes, for each element's outermost atoms, however deep those lie. Each is within a sphere whose radius is about 0.4 of its atom's shortest bond, so a change in that bond at the face changes the value by that alone.", "The cut leaves half of one plane on each side, and a face that ends in a whole plane can have very different values.", "The cut breaks 35.5 Cr–Al (2.67 to 2.79 Å) and 29.6 Cr–Cr (2.45 to 3.13 Å) bonds per nm², for the two new faces together.", "The slab's two sides end in the same planes, but their atoms may lie differently, so its energy and stress are their means, and any pair of numbers has one for each.", "The slab is bare and stoichiometric. A learned potential (PET-OMat) chose its cut and starting positions, from which r²SCAN relaxed it, with its middle held. A reconstruction may have been missed, and no other thickness was tried.", "The remaining notes are on the crystal's structure and ground state.", "r²SCAN puts the magnetic metals Cr, Fe and Co too low in energy beside many of their compounds, so one that has been made can seem unstable, most of all where that element is among its competing phases.", "r²SCAN can give a metal moments that are too large, or that the real one lacks, and can choose the wrong order.", "r²SCAN's large moments on Cr made several metals' volumes over 5% too large in our tests."], "caution": "Some of these results are doubtful; see the notes after them.", "values": {"mean_surface_energy_J_per_m2": 2.0, "work_function_eV": [4.11, 4.22], "mean_tensile_surface_stress_averaged_over_directions_N_per_m": 1.2, "outer_atoms_move_out_from_slab_middle_A": [{"Al": -0.08}, {"Al": {"least": 0.01, "greatest": 0.26}}], "moment_within_spheres_of_topmost_atoms_μB": [{"Cr": {"least": 3.24, "greatest": 3.61}}, {"Cr": 3.54}], "their_moment_within_spheres_in_the_crystal_μB": [{"Cr": 2.94}, {"Cr": 2.94}]}, "structure": {"cell": {"a": 4.88}, "sites": [["Cr", "6c", 0.25, 0, 0.5], ["Al", "2a", 0, 0, 0]], "relaxed_in": "r²SCAN", "starting_structure": "a calculated one from the Alexandria database", "slab": {"atoms": 48, "thickness_A": 10.3, "surface_cell": {"a": 4.88, "b": 13.85, "gamma": 90.5}}}, "ground_state": {"method": "r²SCAN", "program": "dft", "energy_above_hull_meV_per_atom": 141, "magnetic_order": "antiferromagnetic"}, "notes_on_the_results": {"notes": ["Relaxing forms new Cr–Al bonds of 2.74 Å in place of severed ones.", "It moves Al atoms by up to 1.5 Å, so the values are of a face that has rearranged, and may no longer end as it was cut.", "Another cut of this face gives 2.01 J/m², as the mean of its two sides.", "Another cut of this face gives 2.0 J/m².", "The remaining notes are on the crystal's structure and ground state.", "In its magnetic order, a distortion strains the crystal by up to 0.6% and shifts atoms by up to 0.09 Å, which is averaged out in the structure that is given."]}, "run_times": {"this_property": ["The learned potential PET-OMat, first guess at the structure, which DFT may not use (8 atoms): 9 s on 4 vCPUs (AMD EPYC).", "The learned potential PET-OMat, screening and relaxations of candidate slabs, 3 runs (at most 96 atoms): from 65 s (1 face) to 2.8 min (8 faces) on 16 vCPUs, summing to 5.1 min.", "r²SCAN relaxation in a fixed cell, 6 runs (spin-polarised, cell with vacuum): from 56 s (24 atoms, 48 k-points, 7 steps) to 7.3 min (64 atoms, 18 k-points, 7 steps) on 16 vCPUs, summing to 24 min.", "r²SCAN single point, 8 runs (spin-polarised): from 60 s (16 atoms, 960 k-points) to 12 min (64 atoms, 40 k-points, cell with vacuum) on 16 vCPUs, summing to 36 min.", "r²SCAN single point, 3 runs (spin-polarised): from 7 s (16 atoms, 896 k-points) to 9 s (48 atoms, 48 k-points, cell with vacuum) on one H100 GPU, summing to 24 s.", "Together these used 17 vCPU-hours and 24 s of an H100.", "These runs were for 6 cuts of its faces together."]}}